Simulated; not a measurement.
{"formula": "Mg8ZnGa2", "space_group": "Immm", "property": "Bader charges", "method": {"name": "r²SCAN, with Bader's analysis of the density", "program": "our DFT code", "known_error": "In our tests on over 100 crystals, our DFT code's and VASP's mean charges of an element differed by 0.01 e in the median, and by about 0.3 e at most, in perchlorates, where our DFT code's match a calculation with all the electrons."}, "notes": ["Sites are numbered by element in the order of the structure's list, and are given only where an element's atoms differ by 0.05 e or more.", "A Bader charge is not an oxidation state: in a salt it's usually smaller, and in an alloy it also counts how the atoms share the space.", "Our own script averages the atoms' charges, and gives any maximum of the density on a bond between two like atoms of a non-metal or metalloid to those atoms.", "Electrons between the atoms, as in an electride, count as an atom's unless the density has a maximum there."], "values": {"mean_charges_e": {"Mg": 1.34, "Zn": -3.87, "Ga": -3.44}, "charges_of_unlike_sites_e": {"Mg1": 1.38, "Mg2": 1.14, "Mg3": 1.43}, "mean_basin_volumes_Å3": {"Mg": 8.7, "Zn": 52.5, "Ga": 49.5}}, "structure": {"cell": {"a": 4.632, "b": 6.934, "c": 13.79}, "sites": [["Mg", "4g", 0, 0.2769, 0], ["Mg", "4i", 0, 0, 0.1659], ["Mg", "8l", 0, 0.2302, 0.3491], ["Zn", "2b", 0, 0.5, 0.5], ["Ga", "4j", 0.5, 0, 0.319]], "relaxed_in": "r²SCAN", "starting_structure": "a calculated one from the Alexandria database"}, "ground_state": {"method": "r²SCAN", "program": "our DFT code", "energy_above_hull_meV_per_atom": 46, "magnetic_order": "none"}, "notes_on_the_results": {"notes": ["The remaining notes are on the crystal's structure and ground state.", "Another structure of this formula, one from Alexandria in space group C2/m, lies 12 meV per atom below the crystal."]}, "run_times": {"this_property": ["Our DFT code, r²SCAN single point with Bader charges (11 atoms, 432 k-points): 27 s on 4 vCPUs (AMD EPYC)."]}}